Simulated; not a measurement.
{"formula": "Mg8InBi6", "space_group": "R-3", "property": "electric field gradients and quadrupole couplings", "method": {"name": "r²SCAN+rVV10", "program": "dft", "known_error": "In our tests on 74 crystals, 83 quadrupole couplings of various elements lay typically 10% from the measured ones, and within 25% four times in five, though small ones can be far off."}, "notes": ["The gradients are for atoms at rest. Vzz is the tensor's principal value of largest size. A coupling is the size of eQVzz/h, for the isotope's tabulated quadrupole moment Q (Stone, IAEA, INDC(NDS)-0833, 2021, and for Bi arXiv:2503.19488). A site's number counts its element's sites in the structure's order. The gradients are calculated with harder PAW data than usual, which can change the gradients at elements other than Bi by about a tenth.", "Spin–orbit coupling is left out, which can move the gradients at and beside In and Bi. In our tests it moved some heavy elements' by next to nothing, and Bi's in Bi₂Se₃ by over half."], "caution": "Some of these results are doubtful; see the notes after them.", "values": {"sites": {"Mg1": {"Vzz_1e21_V_per_m2": 0.2, "asymmetry": 0.0, "isotope": "25Mg", "quadrupole_coupling_size_MHz": 0.94, "highest_NQR_line_MHz": 0.282}, "Mg2": {"Vzz_1e21_V_per_m2": 0.28, "asymmetry": 0.78, "isotope": "25Mg", "quadrupole_coupling_size_MHz": 1.37, "highest_NQR_line_MHz": 0.375}, "In": {"Vzz_1e21_V_per_m2": 0.45, "asymmetry": 0.0, "isotope": "115In", "quadrupole_coupling_size_MHz": 8.45, "highest_NQR_line_MHz": 1.41}, "Bi": {"Vzz_1e21_V_per_m2": 14.2, "asymmetry": 0.8, "Vzz_axis": "at 33° to its shortest bond (to Mg)", "isotope": "209Bi", "quadrupole_coupling_size_MHz": 145, "highest_NQR_line_MHz": 22.9}}}, "structure": {"cell": {"a": 8.118, "c": 22.272}, "sites": [["Mg", "6c", 0, 0, 0.3349], ["Mg", "18f", 0.0052, 0.3245, 0.1237], ["In", "3a", 0, 0, 0], ["Bi", "18f", 0.0046, 0.3467, 0.9249]], "relaxed_in": "r²SCAN+rVV10", "starting_structure": "a calculated one from the Alexandria database"}, "ground_state": {"method": "r²SCAN+rVV10", "program": "dft", "energy_above_hull_meV_per_atom": 30, "magnetic_order": "none"}, "notes_on_the_results": {"notes": ["By Löwdin's projections, Bi's p orbital along the axis of Vzz holds 1.45 electrons, and the two across it 1.60 each on average. These counts move charge from anions to cations, so they compare only between sites with like neighbours, and to about 0.03 electron. In our tests an imbalance of under 0.2 electron followed the gradient poorly.", "At Mg1, Mg2 and In, a coarser mesh of k-points may change the gradient by up to a quarter, or by 0.04 × 10²¹ V/m² where it is small.", "Where the asymmetry is near 1, Vzz's sign and axis say little.", "The remaining notes are on the crystal's structure and ground state.", "The ground state's Fermi level lies about 0.5 eV below a gap of about 0.5 eV, with 1 hole between them for every 15 atoms.", "Spin–orbit coupling takes the ground state's density of states at the Fermi level from 0.28 to 0.35 per eV per atom."]}, "run_times": {"this_property": ["r²SCAN+rVV10 single point with electric field gradients, 2 runs (15 atoms, 800 eV cutoff): 37 s (6×6×6 k-mesh) and 62 s (448 k-points) on 16 vCPUs (Intel Xeon).", "r²SCAN+rVV10 single point (15 atoms, 6×6×6 k-mesh): 22 s on 16 vCPUs (Intel Xeon).", "Together these used 32 vCPU-minutes."]}}